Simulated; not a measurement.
{"formula": "LaY5Sb6", "space_group": "C2/m", "property": "surface energy and work function", "of": {"face": "(0 1 0)", "termination": "Y2Sb2, with LaYSb2 at 2.22 Å beneath it as cut"}, "method": {"name": "r²SCAN+rVV10 on a slab", "program": "dft", "known_error": "In our r²SCAN tests, work functions were 0.2 eV too low on average and up to 0.7 (37 faces of 16 crystals), and five elements' mean surface energies within 21% of measurement; compounds' are untested."}, "notes": ["The surface stress is rough: in our test on one face of a metal, it went from 0.8 to 1.9 N/m with the mesh and the thickness.", "The cut breaks 14.5 Y–Sb (3.08 to 3.11 Å) bonds per nm², for the two new faces together.", "The slab is bare and stoichiometric. A learned potential (PET-OMat) chose its cut and starting positions, from which r²SCAN+rVV10 relaxed it. A reconstruction may have been missed, and no other thickness was tried.", "The values leave out spin–orbit coupling."], "structure": {"cell": {"a": 7.647, "b": 13.242, "c": 7.649, "beta": 109.48}, "sites": [["La", "2a", 0, 0, 0], ["Y", "2d", 0, 0.5, 0.5], ["Y", "4g", 0, 0.3326, 0], ["Y", "4h", 0, 0.164, 0.5], ["Sb", "4i", 0.2566, 0, 0.7472], ["Sb", "8j", 0.2444, 0.3297, 0.7447]], "relaxed_in": "r²SCAN+rVV10", "starting_structure": "a calculated one from the Alexandria database", "slab": {"atoms": 24, "thickness_A": 13.2, "surface_cell": {"a": 7.65, "b": 7.65, "gamma": 70.5}}}, "values": {"surface_energy_J_per_m2": 1.31, "work_function_eV": 4.04, "tensile_surface_stress_averaged_over_directions_N_per_m": 1.0, "outer_atoms_move_out_from_slab_middle_A": {"Y": -0.23, "Sb": 0.13}}, "ground_state": {"method": "r²SCAN+rVV10", "program": "dft", "energy_above_hull_meV_per_atom": 8, "magnetic_order": "none"}, "notes_on_the_results": {"notes": ["Another cut of this face gives 1.25 J/m², as the mean of its two sides."]}, "run_times": {"this_property": ["The learned potential PET-OMat, first guess at the structure, which DFT may not use (12 atoms): 6 s on 4 vCPUs (Intel Xeon).", "The learned potential PET-OMat, screening and relaxations of candidate slabs, 3 runs (at most 112 atoms): from 22 s (1 face) to 2.2 min (17 faces) on 16 vCPUs, summing to 3.2 min.", "r²SCAN+rVV10 relaxation in a fixed cell, 4 runs (cell with vacuum, 4 steps): from 20 s (24 atoms, 25 k-points) to 63 s (48 atoms, 15 k-points) on 16 vCPUs, summing to 3.0 min.", "r²SCAN+rVV10 single point, 7 runs: from 30 s (12 atoms, 630 k-points) to 2.0 min (48 atoms, 30 k-points, cell with vacuum) on 16 vCPUs, summing to 11 min.", "Together these used 4.6 vCPU-hours.", "These runs were for 4 cuts of its faces together."]}}